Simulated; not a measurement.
{"formula": "FeCrO3", "space_group": "R-3", "property": "surface energy and band edges", "of": {"face": "(0 1 -1 2)", "termination": "2 O, with Fe at 0.32 Å beneath it as cut"}, "method": {"name": "r²SCAN+U (U = 2.5 eV on Fe and 1 eV on Cr) on a slab, with HSE06 for the band edges that are marked so", "program": "dft", "known_error": "Magnets with a gap are untested, and on ten faces of other crystals ionisation energies were on average 0.8 eV too low in r²SCAN and 0.4 eV off in HSE06, and up to 1.7 and 1.1 too low. No slab in those tests had a U."}, "notes": ["The slab was started in the crystal's magnetic order, and no other was tried at the face.", "The band edges are the crystal's own, and leave out the face's states in the gap.", "The moments are sizes, for each element's outermost atoms, however deep those lie. Each is within a sphere whose radius is about 0.4 of its atom's shortest bond, so a change in that bond at the face changes the value by that alone.", "The cut breaks 7.4 Cr–O (1.97 Å) and 7.4 Fe–O (1.95 Å) bonds per nm², for the two new faces together.", "With a U, the d or f electrons at a face may have several states, and no other was sought.", "The slab is bare and stoichiometric. A learned potential (PET-OMat) chose its cut and starting positions, from which r²SCAN+U relaxed it, with its middle held. A reconstruction may have been missed.", "The remaining notes are on the crystal's structure and ground state.", "In our tests on oxides, the gap in r²SCAN with a U missed measured ones by 0.5 eV on average, and was about as often too wide as too narrow.", "r²SCAN+U can choose the wrong magnetic order, or give one to a crystal that really has none."], "values": {"surface_energy_J_per_m2": 1.48, "ionisation_energy_eV": 5.65, "electron_affinity_eV": 3.93, "ionisation_energy_hse06_eV": 6.45, "electron_affinity_hse06_eV": 3.7, "gap_at_face_eV": 1.47, "filled_surface_states_above_valence_top_eV": 0.24, "tensile_surface_stress_averaged_over_directions_N_per_m": 0.5, "outer_atoms_move_out_from_slab_middle_A": {"O": -0.05}, "moment_within_spheres_of_topmost_atoms_μB": {"Fe": 3.73, "Cr": 2.26}, "their_moment_within_spheres_in_the_crystal_μB": {"Fe": 3.9, "Cr": 2.34}}, "structure": {"cell": {"a": 5.028, "c": 13.621}, "sites": [["Fe", "6c", 0, 0, 0.1408], ["Cr", "6c", 0, 0, 0.3459], ["O", "18f", 0.0064, 0.3076, 0.252]], "relaxed_in": "r²SCAN+U (U = 2.5 eV on Fe and 1 eV on Cr)", "starting_structure": "a calculated one from the Materials Project", "slab": {"atoms": 50, "thickness_A": 18.3, "surface_cell": {"a": 5.03, "b": 5.39, "gamma": 90.0}}}, "ground_state": {"method": "r²SCAN+U", "program": "dft", "energy_above_hull_meV_per_atom": 5, "magnetic_order": "ferrimagnetic"}, "run_times": {"this_property": ["The learned potential PET-OMat, first guess at the structure, which DFT may not use (10 atoms): 8 s on 4 vCPUs (Intel Xeon).", "The learned potential PET-OMat, screening and relaxations of candidate slabs, 3 runs (at most 96 atoms): from 53 s (1 face) to 3.9 min (14 faces) on 16 vCPUs (AMD EPYC), summing to 6.0 min.", "r²SCAN+U relaxation in a fixed cell, 6 runs (spin-polarised, cell with vacuum): from 20 s (30 atoms, 16 k-points, 6 steps) to 57 s (50 atoms, 25 k-points, 3 steps) on 16 vCPUs (AMD EPYC), summing to 3.4 min.", "r²SCAN+U single point, 5 runs (spin-polarised): from 15 s (10 atoms, 96 k-points) to 34 s (10 atoms, 324 k-points) on 4 vCPUs (AMD EPYC), summing to 1.8 min.", "r²SCAN+U single point, 7 runs (spin-polarised, cell with vacuum): from 14 s (30 atoms, 12 k-points) to 70 s (50 atoms, 36 k-points) on 16 vCPUs (AMD EPYC), summing to 3.5 min.", "r²SCAN+U single point with band energies, 3 runs (50 atoms, spin-polarised, cell with vacuum): from 58 s (16 k-points, bands at 14 k-points) to 2.9 min (36 k-points, bands at 38 k-points) on 16 vCPUs (AMD EPYC), summing to 5.5 min.", "r²SCAN+U single point with band energies (10 atoms, 4×4×4 k-mesh, bands at 1 k-point, spin-polarised): 9 s on 4 vCPUs (AMD EPYC).", "HSE06 single point with band energies (10 atoms, 4×4×4 k-mesh, bands at 4 k-points, spin-polarised): 22 s on 16 vCPUs (AMD EPYC).", "HSE06 single point, 3 runs (30 atoms, spin-polarised, cell with vacuum): from 8.2 min (9 k-points) to 23 min (12 k-points) on 16 vCPUs (AMD EPYC), summing to 41 min.", "Together these used 16 vCPU-hours.", "These runs were for 3 cuts of its faces together."]}}